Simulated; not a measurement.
{"formula": "Hf5ZrRu6", "space_group": "Cmmm", "property": "plasma frequency and Fermi velocity", "method": {"name": "r²SCAN", "program": "The DFT code and BoltzTraP2 26.3.1", "known_error": "In our tests on 28 metals, its plasma frequencies missed the measured ones by 13% in the median and were mostly too high, most of all in the magnets Fe and FeSn, at 1.7 and 2.6 times the measured."}, "notes": ["BoltzTraP2 interpolated the bands from 8961 irreducible k-points. The sums over the Fermi surface are at 300 K, without spin–orbit coupling. The plasma frequency is Drude's, unscreened. All electrons are taken to have one mean free path λ, which isn't calculated. Correlations that make electrons heavier are left out."], "caution": "Some of these results are doubtful; see the notes after them.", "structure": {"cell": {"a": 4.575, "b": 13.727, "c": 6.468}, "sites": [["Hf", "2a", 0, 0, 0], ["Hf", "4i", 0, 0.3333, 0], ["Hf", "4j", 0, 0.3328, 0.5], ["Zr", "2d", 0, 0, 0.5], ["Ru", "4l", 0, 0.5, 0.2489], ["Ru", "8n", 0, 0.1671, 0.2494]], "relaxed_in": "r²SCAN", "starting_structure": "a calculated one from the Alexandria database"}, "values": {"plasma_frequency_eV": 4.01, "rms_fermi_velocity_1e5_m_per_s": 7.58, "resistivity_times_mean_free_path_1e-16_ohm_m2": 24.0, "lowest_plasma_frequency_eV": 3.92, "highest_plasma_frequency_eV": 4.08, "resistivity_times_mean_free_path_along_best_axis_1e-16_ohm_m2": 23.4, "resistivity_times_mean_free_path_along_worst_axis_1e-16_ohm_m2": 25.1}, "ground_state": {"method": "r²SCAN", "program": "dft", "energy_above_hull_meV_per_atom": 0, "magnetic_order": "none"}, "notes_on_the_results": {"notes": ["The plasma frequency is 4.08 eV along a, 4.03 along c and 3.92 along b, with a root mean square of 4.01. On their own k-mesh, these sums have 0.18 states per eV and atom at the Fermi level.", "The resistivity times λ is 23.4 × 10⁻¹⁶ Ω m² along a, 23.6 along c and 25.1 along b, with a harmonic mean of 24.0.", "These figures aren't quite converged: between the two densest k-meshes that were used, the lowest, the middle and the highest plasma frequency differ by 0.10, 0.20 and 0.10 eV, and their root mean square by 3%."]}, "run_times": {"this_property": ["r²SCAN single point with band energies, 23 runs (12 atoms, 216 k-points): from 16 s (bands at 72 k-points) to 45 s (bands at 996 k-points) on 16 vCPUs (AMD EPYC), summing to 14 min.", "BoltzTraP2, band interpolation and Boltzmann transport, 4 runs (12 atoms): from 6 s (7 bands, 72 irreducible k-points) to 15 s (8 bands, 1,197 irreducible k-points) on 4 vCPUs (Intel Xeon), summing to 40 s.", "BoltzTraP2, band interpolation and Boltzmann transport, 2 runs (12 atoms, 8 bands): 43 s (3,210 irreducible k-points) and 4.6 min (8,961 irreducible k-points) on 32 vCPUs (AMD EPYC).", "Together these used 6.5 vCPU-hours."]}}